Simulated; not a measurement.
{"formula": "GaSiAsSe", "space_group": "P3m1", "property": "piezoelectric response", "method": {"name": "r²SCAN+rVV10, from the Berry phases and stresses of strained cells, the Born charges and the vibrations at Γ, at 0 K, with the response to a field in r²SCAN", "program": "dft", "known_error": "In our tests of r²SCAN on three crystals like wurtzite, d₃₃ was 2 to 20% from the measured one, and a soft crystal's coefficients, or those whose electrons' and atoms' parts largely cancel, can be much further off."}, "notes": ["The coefficients are the independent ones of one domain, in Voigt's notation, with x along a and y in the plane of a and b. e is for a held strain, and d for a free crystal. Both change sign in the inverted crystal."], "caution": "Some of these results are doubtful; see the notes after them.", "values": {"largest_longitudinal_e_C_per_m2": 0.07, "largest_longitudinal_d_pC_per_N": 1.7, "largest_shear_d_pC_per_N": 4.3, "size_of_hydrostatic_d_pC_per_N": 0.3, "largest_longitudinal_g_mV_m_per_N": 20.6, "largest_thickness_coupling_k2_percent": 0.1, "largest_shear_thickness_coupling_k2_percent": 0.2, "largest_clamped_film_e31f_C_per_m2": 0.07, "largest_harvesting_figure_GPa": 0.09, "e_C_per_m2": {"e15": 0.04, "e22": 0.02, "e31": 0.07, "e33": -0.01}, "d_pC_per_N": {"d15": 4.3, "d22": 0.0, "d31": 0.5, "d33": -0.7}, "elastic_constants_GPa": {"C11": 128, "C12": 28.7, "C13": 12.3, "C33": 26.8, "C44": 8.8, "C14": -5.0}}, "structure": {"cell": {"a": 3.72, "c": 7.941}, "sites": [["Ga", "1a", 0, 0, 0], ["Si", "1a", 0, 0, 0.2999], ["As", "1b", "1/3", "2/3", 0.4336], ["Se", "1c", "2/3", "1/3", 0.8538]], "relaxed_in": "r²SCAN+rVV10", "starting_structure": "a calculated one from the Alexandria database"}, "ground_state": {"method": "r²SCAN+rVV10", "program": "dft", "energy_above_hull_meV_per_atom": 39, "magnetic_order": "none"}, "notes_on_the_results": {"notes": ["The longitudinal e is largest in size along (x, y, z) = (0.00, 0.86, 0.51), at +0.07 C/m². Of that, +0.35 comes from the electrons with the atoms held, and −0.28 from the atoms' shifts, to which the vibration at 216 cm⁻¹ (53% Ga and 47% Se, by kinetic energy) gives −0.48.", "A plate's most nearly longitudinal thickness vibration has a coupling k² of up to 0.1%, with the plate's normal along (x, y, z) = (0.00, 0.58, 0.81). Along it, the static permittivity with the cell held is 8.1, and the stiffness against stretching is 43 GPa. A shear thickness vibration's k² is up to 0.2%, with the normal along (x, y, z) = (0.00, −1.00, 0.03). Its motion is along (x, y, z) = (0.00, −0.04, 1.00), with an e of 0.04 C/m² in size and a stiffness at zero field of 8.6 GPa. The static permittivity along that normal is 11.0.", "In a film that its substrate holds in the plane, the transverse coefficient e₃₁,f, which is the charge on its faces for a stretch in the plane, is up to 0.07 C/m² in size, with the film's normal along (x, y, z) = (0.00, 0.06, 1.00). With that normal, e₃₁,f is +0.07 C/m² for a stretch along (x, y, z) = (1.00, 0.00, 0.00), against +0.06 for one across that. Of the +0.07, +0.15 comes from the electrons with the atoms held, and −0.08 from the atoms' shifts, to which the vibration at 266 cm⁻¹ (59% Ga and 28% Se, by kinetic energy) gives −0.09. The harvesting figure e₃₁,f²/ε is up to 0.09 GPa, with the normal along (x, y, z) = (0.00, 0.05, 1.00), where the film's relative permittivity is 6.6.", "In size, the largest longitudinal d is 1.7 pC/N, along (x, y, z) = (0.00, −0.84, 0.54). The largest voltage coefficient g of a plate with electrodes on its faces, which is d over the free crystal's permittivity, both along its normal, is 20.6 mV m/N, along (x, y, z) = (0.00, −0.81, 0.59). The largest shear coefficient of any cut is 4.3 pC/N in size, with the field along any direction normal to c, and the shear in a plane that contains the field. The hydrostatic coefficient, which is the polarisation that an equal pressure on all sides gives, is 0.3 pC/N in size. For a field along the polar axis, in whichever sense gives the larger result, the least of the three principal strain coefficients is −0.5 pC/N. That is no further from zero than its error of 0.8 pC/N, so its sign isn't settled.", "No total e here reaches 0.1 C/m², and two programs' values can differ by 0.02 C/m², so e and the figures that follow from it are rough.", "The remaining notes are on the crystal's structure and ground state.", "At its size, the gap in r²SCAN+rVV10 is typically 20 to 40% too narrow, by our tests, and can be under half the real one."]}, "run_times": {"this_property": ["r²SCAN+rVV10 finite-difference Γ-point phonons with their ground state (4 atoms, 243 k-points): 19 s on 16 vCPUs (AMD EPYC).", "r²SCAN DFPT permittivity and Born charges with their ground state (4 atoms, 243 k-points, 1,125-point k-mesh for the density and further k-points of its own for the field's response): 61 s on 4 vCPUs (AMD EPYC).", "r²SCAN+rVV10 single point with Berry-phase polarisation, 5 runs (4 atoms, 405 k-points): 8 to 17 s each on 4 vCPUs (AMD EPYC), summing to 62 s.", "Together these used 13 vCPU-minutes."]}}